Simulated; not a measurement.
{"formula": "LuYO2(O2)", "space_group": "Cm", "property": "Seebeck coefficient against doping and temperature", "of": {"carriers": "electrons"}, "method": {"name": "Boltzmann equation at a constant relaxation time, on HSE06's bands with spin–orbit coupling", "program": "The DFT code and BoltzTraP2 26.3.1", "known_error": "In our only tests with gaps over 1 eV in r²SCAN, on three oxides and TiCoSb, whose gaps reach 2.2 eV, it fell short of all 14 measured coefficients, typically by a third. Our tests had bands that were fitted to HSE06's levels at fewer k-points."}, "notes": ["Each mass is that of one parabolic band with as many electrons and the same conductivity or Seebeck coefficient.", "The values without an axis are for grains of all orientations side by side. In so low a symmetry the axes are the conductivity's principal ones, which are found anew at each doping and temperature.", "While one sign of carrier conducts, the coefficient depends on how the relaxation time changes with energy, and not on its length. The second set of values has scattering in proportion to the density of states, which in doped crystals missed measurements by more, nearly always falling short, and sometimes had the wrong sign.", "Doping only moves the Fermi level in the static crystal's bands, which is crude at 10²¹ per cm³. Phonon drag and polarons are left out, and whether the crystal can be so doped or so heated isn't calculated.", "The remaining notes are on the crystal's structure and ground state.", "The gap in r²SCAN is typically 20 to 30% too narrow, by our tests."], "caution": "Some of these results are doubtful; see the notes after them.", "values": {"net_doping_per_cm3": [1e+18, 1e+19, 1e+20, 1e+21], "seebeck_coefficient_microvolt_per_K": {"300 K": [-690, -493, -300, -135], "600 K": [-784, -585, -388, -196], "900 K": [-822, -624, -426, -229]}, "seebeck_coefficient_with_scattering_by_density_of_states_microvolt_per_K": {"300 K": [-604, -406, -217, -82], "600 K": [-730, -532, -337, -165], "900 K": [-789, -590, -393, -205]}, "seebeck_coefficient_by_axis_microvolt_per_K": {"best conducting": {"300 K": [-690, -492, -300, -134], "600 K": [-782, -583, -386, -194], "900 K": [-819, -621, -422, -226]}, "second": {"300 K": [-681, -483, -291, -128], "600 K": [-778, -580, -383, -194], "900 K": [-822, -623, -425, -230]}, "third": {"300 K": [-730, -532, -340, -165], "600 K": [-810, -612, -414, -216], "900 K": [-840, -642, -443, -244]}}, "conductivity_over_relaxation_time_1e18_per_ohm_m_s": {"300 K": [0.018, 0.18, 1.8, 16], "600 K": [0.015, 0.15, 1.5, 14], "900 K": [0.013, 0.13, 1.3, 13]}, "conductivity_over_relaxation_time_by_axis_1e18_per_ohm_m_s": {"best conducting": {"300 K": [0.033, 0.33, 3.3, 30], "600 K": [0.028, 0.28, 2.7, 26], "900 K": [0.024, 0.24, 2.4, 23]}, "second": {"300 K": [0.016, 0.16, 1.6, 14], "600 K": [0.013, 0.13, 1.3, 12], "900 K": [0.011, 0.11, 1.1, 11]}, "third": {"300 K": [0.0041, 0.041, 0.42, 4.6], "600 K": [0.0046, 0.046, 0.46, 4.6], "900 K": [0.0045, 0.045, 0.45, 4.4]}}, "fermi_level_above_the_conduction_band_bottom_eV": {"300 K": [-0.14, -0.08, -0.01, 0.07], "600 K": [-0.34, -0.22, -0.1, 0.04], "900 K": [-0.56, -0.38, -0.21, -0.01]}, "conductivity_mass_in_electron_masses": {"300 K": [1.6, 1.6, 1.6, 1.8], "600 K": [1.9, 1.9, 1.9, 2.0], "900 K": [2.1, 2.1, 2.1, 2.2]}, "seebeck_mass_in_electron_masses": {"300 K": [4.6, 4.6, 4.7, 5.3], "600 K": [4.7, 4.7, 4.7, 4.7], "900 K": [4.2, 4.2, 4.2, 4.1]}, "highest_power_factor_over_relaxation_time_1e10_W_per_m_K2_s": {"300 K": 29, "600 K": 54, "900 K": 66}, "doping_at_that_power_factor_per_cm3": {"300 K": 1e+21, "600 K": 1e+21, "900 K": 1e+21}, "seebeck_coefficient_at_that_power_factor_microvolt_per_K": {"300 K": -138, "600 K": -196, "900 K": -229}, "gap_of_these_bands_eV": 5.8}, "structure": {"cell": {"a": 6.77, "b": 3.65, "c": 6.103, "beta": 96.04}, "sites": [["Lu", "2a", 0, 0, 0], ["Y", "2a", 0.3635, 0, 0.457], ["O", "2a", 0.0346, 0, 0.3693], ["O", "2a", 0.327, 0, 0.0773], ["O", "2a", 0.5872, 0, 0.7842], ["O", "2a", 0.7745, 0, 0.6817]], "relaxed_in": "r²SCAN", "starting_structure": "a calculated one from the Alexandria database"}, "ground_state": {"method": "r²SCAN", "program": "dft", "energy_above_hull_meV_per_atom": 17, "magnetic_order": "none"}, "notes_on_the_results": {"notes": ["HSE06's levels were calculated at every k-point. A rough fit to them, from r²SCAN's bands, served only to choose the first of those k-points.", "The bands have a gap of 5.80 eV, against a gap of 4.32 eV in r²SCAN with spin–orbit coupling.", "Within 0.3 eV of their bottom, the conduction bands have minima at a point near k = (1.02, 0.24, −0.3) (2 valleys, in one spin–orbit branch), at a point near k = (0.97, 0.23, 0.28) (2 valleys, in one spin–orbit branch, 0.03 eV higher), at the zone-boundary point k = (0, 0, 0.5) (one valley, 0.06 eV higher) and at a point near k = (1, 0.2, 0) (2 valleys, in one spin–orbit branch, 0.29 eV higher). Here k is in the reciprocal axes of the conventional cell. Valleys with a barrier of under 15 meV between them count as one. Where the coupling parts the spins, a valley that is named for a point may lie beside it. Where two bands cross, the interpolation can make the crossing look like a valley.", "The sums count the calculated bands' states within 1.2 eV of the band edges, with BoltzTraP2's limit on the Fermi function's argument (fd._FD_XMAX) set to 60. For the second set, our script finds the mean squared velocity at each energy in bins of 0.005 meV, on up to eight randomly shifted k-meshes.", "BoltzTraP2 interpolated the bands from 438 k-points that symmetry leaves distinct, and misses further points near the edges by about 1 meV. As a check, the sums were repeated with those further points in the interpolation, with other random shifts. That changes the given tables of Seebeck coefficients and conductivities by 1% or less, with a coefficient's size taken as at least 86 μV/K and at most 500.", "The highest power factor is sought among the dopings of 10¹⁷ to 10²¹ per cm³ that give the coefficient the carriers' own sign, and leave the Fermi level within 0.5 eV of the gap. At 600 and 900 K it is still rising at one of those limits."]}, "run_times": {"this_property": ["r²SCAN+SOC single point with band energies, 5 runs (6 atoms, 128 k-points): from 9 s (bands at 78 k-points) to 15 s (bands at 186 k-points) on 16 vCPUs (AMD EPYC), summing to 64 s.", "r²SCAN+SOC single point with band energies, 2 runs (6 atoms, 128 k-points): 18 s (bands at 32 k-points) and 18 s (bands at 24 k-points) on 4 vCPUs (AMD EPYC).", "Gaussian-process model of a hybrid's correction to the bands, 4 runs: 4 to 10 s each on 4 vCPUs (AMD EPYC), summing to 26 s.", "HSE06+SOC single point with band energies, 3 runs (6 atoms, 75 k-points, light settings): from 37 s (bands at 28 k-points) to 46 s (bands at 20 k-points) on 16 vCPUs (AMD EPYC), summing to 2.1 min.", "HSE06+SOC single point with band energies, 5 runs (6 atoms, 75 k-points, light settings): from 1.8 min (bands at 32 k-points) to 9.9 min (bands at 207 k-points) on 16 vCPUs (Intel Xeon), summing to 27 min.", "BoltzTraP2, band interpolation and Boltzmann transport, 2 runs (6 atoms, 12 bands): 42 s (438 irreducible k-points) and 52 s (478 irreducible k-points) on 4 vCPUs (AMD EPYC).", "BoltzTraP2, band interpolation and search for valleys (6 atoms, 12 bands, 438 irreducible k-points): 13 s on 4 vCPUs (AMD EPYC).", "Together these used 8.1 vCPU-hours."]}}